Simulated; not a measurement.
{"step": "TaCp(CO)3* → TaCp(CO)2* + CO*", "abbreviations": {"Cp": "cyclopentadienyl, C5H5"}, "face": "TaSi₂(10-12)", "about": "Part of a network of reactions for the thermal atomic layer deposition of TaSi2 on itself. The slab was cut from the crystal at rev-vdW-DF2's lattice (a = 4.800, c = 6.586 Å), and is 7.6 Å thick, with its lowest 52% of atoms held and Si outermost. In rev-vdW-DF2 it had the lowest surface energy of 24 endings of 6 low-index faces that aren't polar, each in its smallest cell, at chemical potentials midway between those of the film's equilibria with its two neighbouring solids. In rev-vdW-DF2's tests of this slab with Cl, CO and an adatom, a finer k-mesh than the energies' moved an energy of adsorption by up to 0.009 eV (0.6%), a wider cell (where the site was the same) by 0.01 eV (0.7%), and more held layers by 0.06 eV (3.8%), where the percentages are of those energies' mean size.", "method": "Plane-wave PAW DFT in our DFT code. rev-vdW-DF2 made the structures and vibrations, from starts that learned potentials proposed, and r²SCAN+rVV10, optB88-vdW and RPBE are single points on those structures. optB88-vdW is close kin to rev-vdW-DF2, so their agreement shows little, and RPBE has no dispersion, so it binds large fragments too weakly. A star marks what is adsorbed. Each fragment is alone in its cell on a clean face, where a film that grows is crowded and rough. Energies are electronic, with no zero-point energy unless they say so. The slab is Ta36Si80, with its lowest 60 atoms held, in a cell of 2.04 nm² by 25 Å, with a dipole correction. Its k-mesh is 2×2 shifted for structures and 2×2 shifted for energies, which are extrapolated from a Gaussian smearing of 0.2 eV. Each energy had a search for lower electronic states. rev-vdW-DF2's also tested for a magnet, and the other methods have spin only where it found one. Wavenumbers are with the slab held still, so by the reduced mass the stretch of a bond to one of its atoms is too low, by up to about half where that atom is much the lighter. Reactants and products are each at their lowest found, and apart, from runs that aren't among those timed here. Atoms count as bonded within 1.22 times the sum of their covalent radii plus 0.1 Å, and hollows of different stacking aren't told apart.", "search": "The learned potential PET-MAD began 18 scans and 40 guesses with the bonds half made, and refined the lowest, which it also tried at 24 other places. Another learned potential climbed from 32 copies of the lowest tops. A second search began from a low pose of TaCp(CO)3* that DFT had relaxed, and DFT also tried pulling that apart. DFT tried 4 of the lowest paths, and a lower one may exist. Moves between sites and conformers are taken to be faster than the step. One calculator jumped between all these structures, which is the likely cause of any warning on its trajectory's energy.", "known_errors": ["Against 15 barriers of small molecules on Ru, Rh, Ir and NiAl, derived from measurements (three are those of functionals that match molecular beams, one of them RPBE), the mean absolute error was 0.41 eV (46% of the mean size) in rev-vdW-DF2, 0.50 (55%) in r²SCAN+rVV10, 0.35 (39%) in optB88-vdW and 0.16 (18%) in RPBE. On average rev-vdW-DF2 put the 7 from the gas 0.56 eV (77%) too low, the 5 splittings on the surface 0.29 eV (31%) too low and the 3 recombinations 0.28 eV (22%) too high. In rev-vdW-DF2, 29 differences between them of over 0.2 eV (0.87 on average) were 58% off, and 86% had the right sign. So rev-vdW-DF2 missed our pass mark (0.2 eV and 25%, with differences under 50% off and 85% right in sign). RPBE met it. Trends between faces are barely tested. No measured case had a halogen, a precursor or a large ligand, or was on Mo or a silicide.", "In all 26 whole reactions that were checked against tabulated enthalpies (of metal halides, carbonyls and RuO₄), all four methods put the way from the gaseous precursor to the film too far uphill, by a mean 1.6 to 1.9 eV a molecule (47% to 57% of the mean size). Their spread doesn't show this error, and how it's shared among the steps is unknown.", "A random 162 steps were searched again on PET-MAD alone, about three times as hard and from another seed. In rev-vdW-DF2 its top was over 0.1 eV lower (about 14% of a typical barrier) in 24, and that much higher in 11. Only 10 of the lower ones were converged saddles that lead to the products, and those were at most 0.5 eV lower.", "As a test of the program alone, VASP made r²SCAN+rVV10 single points on the same structures for 1099 steps of smaller fragments without spin. Its barriers differed from our DFT code's by a mean 0.004 eV (0.6% of their mean size), and by at most 0.03."], "outcome": "The top is a saddle that was converged on DFT's forces, with a negative curvature along its mode. DFT relaxations from its two sides gave the structures before and after it. Those could stop at 0.05 eV/Å, so either may be a shelf and no true minimum.", "top_above_the_reactants_eV": {"rev-vdW-DF2": 0.88, "r²SCAN+rVV10": 0.9, "optB88-vdW": 0.82, "RPBE": 0.5, "range": "0.40 eV, 52% of their mean size (0.08 eV without RPBE)"}, "reaction_energy_eV": {"rev-vdW-DF2": -0.57, "r²SCAN+rVV10": -0.6, "optB88-vdW": -0.56, "RPBE": -0.67, "range": "0.11 eV, 18% of their mean size (0.04 eV without RPBE)", "signs": "agree"}, "rates": {"about": "By transition-state theory, at kT/h over the highest in free energy of the top and the two sides, with no tunnelling, diffusion or count of equivalent paths. Where two fragments meet, a constant is per site, and is to be multiplied by both coverages. The adsorbate's atoms vibrate harmonically on a rigid slab, with imaginary modes and those under 50 cm⁻¹ raised to that, which understates the entropy of what is loosely bound.", "°C": [200, 300, 400], "forward": {"rev-vdW-DF2_zero_point_change_to_the_top_eV": -0.01, "rev-vdW-DF2_prefactor_over_the_top_at_300_°C_per_s": "2.6e+13", "log10_rate_constant_per_s": {"rev-vdW-DF2": [4.1, 5.8, 6.9], "r²SCAN+rVV10": [3.9, 5.6, 6.8], "optB88-vdW": [4.7, 6.3, 7.4], "RPBE": [8.2, 9.1, 9.8], "range": [4.3, 3.5, 3.0], "range_without_RPBE": [0.8, 0.7, 0.6]}}, "backward": {"rev-vdW-DF2_zero_point_change_to_the_top_eV": 0.01, "rev-vdW-DF2_prefactor_over_the_top_at_300_°C_per_s": "1.3e+13", "log10_rate_constant_per_s": {"rev-vdW-DF2": [-2.5, 0.3, 2.2], "r²SCAN+rVV10": [-2.9, -0.1, 1.9], "optB88-vdW": [-1.7, 0.9, 2.7], "RPBE": [0.6, 2.8, 4.3], "range": [3.5, 2.9, 2.4], "range_without_RPBE": [1.2, 1.0, 0.8]}}}, "in_rev-vdW-DF2": {"apart": {"TaCp(CO)3*": "Ta to 3 Si and 1 Ta; C to 1 Si and 2 Ta; O to 1 Ta", "TaCp(CO)2*": "Ta to 3 Si and 1 Ta; C to 1 Si and 2 Ta; O to 1 Ta", "CO*": "C to 1 Ta"}, "along_the_path": {"before": {"eV_against_the_top_on_the_structures_mesh": -0.07, "parting_Ta1–O17_Å": 2.34, "bonded": "Ta to 2 Si and 1 Ta; C to 1 Ta"}, "top": {"eV_against_the_top_on_the_structures_mesh": 0.0, "parting_Ta1–O17_Å": 2.78, "bonded": "Ta to 2 Si and 1 Ta; C to 1 Ta"}, "after": {"eV_against_the_top_on_the_structures_mesh": -0.44, "parting_Ta1–O17_Å": 4.35, "bonded": "Ta to 2 Si and 1 Ta; C to 1 Ta"}}, "at_the_top": {"bonds_to_the_slab_Å": {"Ta1–Si(s)": [2.69, 2.75], "Ta1–Ta(s)": [3.42], "C16–Ta(s)": [2.07]}, "own_bonds_Å": {"Ta1–C2": 2.38, "Ta1–C4": 2.44, "C2–C4": 1.42, "Ta1–C6": 2.46, "C4–C6": 1.42, "Ta1–C8": 2.41, "C6–C8": 1.42, "Ta1–C10": 2.36, "C2–C10": 1.43, "C8–C10": 1.43, "Ta1–C12": 2.07, "C12–O13": 1.16, "Ta1–C14": 2.04, "C14–O15": 1.17, "C16–O17": 1.18}, "bader_charge_e": -0.17, "bader_charges_e": {"Ta1": 1.59, "C2": -0.14, "C4": -0.12, "C6": -0.13, "C8": -0.13, "C10": -0.14, "C12": 0.72, "O13": -1.1, "C14": 0.66, "O15": -1.14, "C16": 0.54, "O17": -1.18}, "work_function_eV": {"clean": 4.95, "with_it": 4.5}, "d_band_centre_of_the_bonded_atoms_when_clean_eV": 0.61, "largest_move_of_a_slab_atom_Å": 0.13, "wavenumbers_cm-1": "99i 41 50 54 63 77 83 90 101 118 142 164 302 310 329 376 386 402 407 417 425 452 472 505 593 596 809 810 824 827 835 893 910 994 1004 1050 1053 1111 1245 1347 1357 1411 1420 1745 1869 1926 3110 3140 3147 3153 3163", "structure_Å": "Ta1 0.00 0.00 1.92; C2 -0.09 1.07 4.04; H3 0.81 1.16 4.63; C4 -0.60 2.03 3.12; H5 -0.13 2.98 2.86; C6 -1.81 1.54 2.57; H7 -2.44 2.05 1.84; C8 -2.06 0.27 3.14; H9 -2.93 -0.36 2.93; C10 -1.01 -0.03 4.06; H11 -0.93 -0.92 4.68; C12 1.55 -1.06 2.78; O13 2.35 -1.64 3.39; C14 -0.94 -1.81 1.95; O15 -1.48 -2.80 2.26; C16 2.16 2.12 0.89; O17 2.05 1.88 2.05; Ta(s) -0.94 -1.07 -1.19; Si(s) -0.16 1.43 -0.36; Si(s) 1.35 -1.52 0.06; Ta(s) 2.31 2.48 -1.14"}}, "notes": ["Whatever has over nine atoms other than H is in a wider cell than the rest. Each energy is taken against its own cell's clean slab."], "notes_on_the_results": {"doubts": ["TaCp(CO)3* moves an atom of the slab by 1.25 Å, so it doesn't simply lie on the face as that was cut.", "TaCp(CO)2* moves an atom of the slab by 1.21 Å, so it doesn't simply lie on the face as that was cut."]}, "run_times": ["a search for a fragment's poses with the learned potential PET-MAD (133 atoms): 1,660 s on 16 vCPUs (AMD EPYC).", "a search for a step's saddles with the learned potential PET-MAD, 2 runs (133 atoms): 1,693 to 3,189 s each on 16 vCPUs (AMD EPYC).", "rev-vdW-DF2 search for a saddle and its ends in our DFT code, with the learned potential PET-MAD choosing the steps, 4 runs (133 atoms): 1,900 to 6,919 s each on 16 vCPUs (AMD EPYC, Intel Xeon).", "rev-vdW-DF2 relaxation of a slab in our DFT code (116 atoms): 125 s on 16 vCPUs (AMD EPYC).", "rev-vdW-DF2 single point on a slab in our DFT code, with a search for lower electronic states, 3 runs (116 to 133 atoms): 76 to 375 s each on 16 vCPUs (AMD EPYC).", "r²SCAN+rVV10 single point on a slab in our DFT code, with a search for lower electronic states, 2 runs (116 to 133 atoms): 228 to 307 s each on 16 vCPUs (AMD EPYC).", "optB88-vdW single point on a slab in our DFT code, with a search for lower electronic states, 2 runs (116 to 133 atoms): 67 to 136 s each on 16 vCPUs (AMD EPYC, Intel Xeon).", "RPBE single point on a slab in our DFT code, with a search for lower electronic states, 2 runs (116 to 133 atoms): 66 to 179 s each on 16 vCPUs (AMD EPYC, Intel Xeon).", "searches for saddles and their ends with a learned potential, and not DFT (133 atoms): 36 s on one shared H100.", "rev-vdW-DF2 force constants of an adsorbate by finite differences in our DFT code, 3 runs (133 atoms): 1,319 to 4,020 s each on 16 vCPUs (AMD EPYC, Intel Xeon)."]}